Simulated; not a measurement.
{"step": "cyclo[CH(O)CH2CH2CHCHCH2CH2CH]* → cod* + O*", "abbreviations": {"cod": "1,5-cyclooctadiene, C8H12"}, "face": "Cu(111)", "about": "Part of a network of reactions for the thermal atomic layer deposition of Cu on itself. The slab was cut from the crystal at rev-vdW-DF2's lattice (a = 3.608 Å), and is 6.2 Å thick, with its lowest 50% of atoms held. In rev-vdW-DF2's tests of this slab with Cl, CO and an adatom, a finer k-mesh than the energies' moved an energy of adsorption by up to 0.02 eV (1.4%), a wider cell (where the site was the same) by 0.03 eV (2.2%), and more held layers by 0.04 eV (3.0%), where the percentages are of those energies' mean size.", "method": "Plane-wave PAW DFT in our DFT code. rev-vdW-DF2 made the structures and vibrations, from starts that learned potentials proposed, and r²SCAN+rVV10, optB88-vdW and RPBE are single points on those structures. optB88-vdW is close kin to rev-vdW-DF2, so their agreement shows little, and RPBE has no dispersion, so it binds large fragments too weakly. A star marks what is adsorbed. Each fragment is alone in its cell on a clean face, where a film that grows is crowded and rough. Energies are electronic, with no zero-point energy unless they say so. The slab is Cu64, with its lowest 32 atoms held, in a cell of 0.90 nm² by 25 Å, with a dipole correction. Its k-mesh is 2×2 shifted for structures and 4×4 shifted for energies, which are extrapolated from a Gaussian smearing of 0.2 eV. Each energy had a search for lower electronic states. rev-vdW-DF2's also tested for a magnet, and the other methods have spin only where it found one. Wavenumbers are with the slab held still, so by the reduced mass the stretch of a bond to one of its atoms is too low, by up to about half where that atom is much the lighter. Reactants and products are each at their lowest found, and apart, from runs that aren't among those timed here. Atoms count as bonded within 1.22 times the sum of their covalent radii plus 0.1 Å, and hollows of different stacking aren't told apart.", "search": "The learned potential PET-MAD began 18 scans and 40 guesses with the bonds half made, and refined the lowest, which it also tried at 24 other places. Another learned potential climbed from 32 copies of the lowest tops. DFT tried 4 of the lowest paths, and a lower one may exist. Moves between sites and conformers are taken to be faster than the step. One calculator jumped between all these structures, which is the likely cause of any warning on its trajectory's energy.", "known_errors": ["Against 15 barriers of small molecules on Ru, Rh, Ir and NiAl, derived from measurements (three are those of functionals that match molecular beams, one of them RPBE), the mean absolute error was 0.41 eV (46% of the mean size) in rev-vdW-DF2, 0.50 (55%) in r²SCAN+rVV10, 0.35 (39%) in optB88-vdW and 0.16 (18%) in RPBE. On average rev-vdW-DF2 put the 7 from the gas 0.56 eV (77%) too low, the 5 splittings on the surface 0.29 eV (31%) too low and the 3 recombinations 0.28 eV (22%) too high. In rev-vdW-DF2, 29 differences between them of over 0.2 eV (0.87 on average) were 58% off, and 86% had the right sign. So rev-vdW-DF2 missed our pass mark (0.2 eV and 25%, with differences under 50% off and 85% right in sign). RPBE met it. Trends between faces are barely tested. No measured case had a halogen, a precursor or a large ligand, or was on Mo or a silicide.", "A random 162 steps were searched again on PET-MAD alone, about three times as hard and from another seed. In rev-vdW-DF2 its top was over 0.1 eV lower (about 14% of a typical barrier) in 24, and that much higher in 11. Only 10 of the lower ones were converged saddles that lead to the products, and those were at most 0.5 eV lower.", "As a test of the program alone, VASP made r²SCAN+rVV10 single points on the same structures for 1099 steps of smaller fragments without spin. Its barriers differed from our DFT code's by a mean 0.004 eV (0.6% of their mean size), and by at most 0.03."], "outcome": "The top is a saddle that was converged on DFT's forces, with a negative curvature along its mode. DFT relaxations from its two sides gave the structures before and after it. Those could stop at 0.05 eV/Å, so either may be a shelf and no true minimum.", "top_above_the_reactants_eV": {"rev-vdW-DF2": 0.75, "r²SCAN+rVV10": 0.74, "optB88-vdW": 0.7, "RPBE": 1.11, "range": "0.41 eV, 50% of their mean size (0.05 eV without RPBE)"}, "reaction_energy_eV": {"rev-vdW-DF2": -0.02, "r²SCAN+rVV10": -0.05, "optB88-vdW": -0.1, "RPBE": -0.04, "range": "0.08 eV, of values near zero (0.08 eV without RPBE)", "signs": "too near zero to tell"}, "rates": {"about": "By transition-state theory, at kT/h over the highest in free energy of the top and the two sides, with no tunnelling, diffusion or count of equivalent paths. Where two fragments meet, a constant is per site, and is to be multiplied by both coverages. The adsorbate's atoms vibrate harmonically on a rigid slab, with imaginary modes and those under 50 cm⁻¹ raised to that, which understates the entropy of what is loosely bound.", "°C": [200, 300, 400], "forward": {"rev-vdW-DF2_zero_point_change_to_the_top_eV": -0.07, "rev-vdW-DF2_prefactor_over_the_top_at_300_°C_per_s": "1.2e+13", "log10_rate_constant_per_s": {"rev-vdW-DF2": [5.8, 7.1, 8.1], "r²SCAN+rVV10": [5.8, 7.2, 8.1], "optB88-vdW": [6.3, 7.5, 8.4], "RPBE": [1.9, 3.9, 5.3], "range": [4.4, 3.6, 3.1], "range_without_RPBE": [0.5, 0.4, 0.3]}}, "backward": {"rev-vdW-DF2_zero_point_change_to_the_top_eV": -0.02, "rev-vdW-DF2_prefactor_over_the_top_at_300_°C_per_s": "5.8e+11", "log10_rate_constant_per_s": {"rev-vdW-DF2": [3.8, 5.2, 6.2], "r²SCAN+rVV10": [3.5, 5.0, 6.0], "optB88-vdW": [3.4, 4.9, 5.9], "RPBE": [-0.3, 1.8, 3.3], "range": [4.1, 3.4, 2.9], "range_without_RPBE": [0.4, 0.3, 0.3]}}}, "in_rev-vdW-DF2": {"apart": {"cyclo[CH(O)CH2CH2CHCHCH2CH2CH]*": "O to 3 Cu; C to 1 Cu", "cod*": "no bond to the slab", "O*": "O to 3 Cu"}, "along_the_path": {"before": {"eV_against_the_top_on_the_structures_mesh": -0.66, "parting_O1–C2_Å": 1.45, "bonded": "O to 2 Cu; C to 1 Cu"}, "top": {"eV_against_the_top_on_the_structures_mesh": 0.0, "parting_O1–C2_Å": 1.92, "bonded": "O to 3 Cu; C to 1 Cu"}, "after": {"eV_against_the_top_on_the_structures_mesh": -0.86, "parting_O1–C2_Å": 3.35, "bonded": "O to 3 Cu"}}, "at_the_top": {"bonds_to_the_slab_Å": {"O1–Cu(s)": [1.93, 1.95, 2.02], "C4–Cu(s)": [2.18]}, "own_bonds_Å": {"C2–C4": 1.43, "C4–C6": 1.53, "C6–C9": 1.54, "C9–C12": 1.5, "C12–C14": 1.35, "C14–C16": 1.5, "C2–C19": 1.51, "C16–C19": 1.54}, "bader_charge_e": -0.84, "bader_charges_e": {"O1": -0.94, "C2": 0.13, "C4": -0.16, "C6": 0.05, "C9": 0.06, "C12": -0.06, "C14": -0.06, "C16": 0.05, "C19": 0.07}, "work_function_eV": {"clean": 5.02, "with_it": 3.99}, "d_band_centre_of_the_bonded_atoms_when_clean_eV": -2.44, "largest_move_of_a_slab_atom_Å": 0.21, "wavenumbers_cm-1": "439i 44 52 79 89 144 152 216 228 269 286 305 340 390 404 460 552 614 669 696 711 771 809 831 866 902 954 969 982 1003 1039 1056 1100 1149 1174 1194 1215 1237 1243 1288 1313 1320 1337 1355 1376 1377 1399 1419 1425 1459 1628 2828 2876 2890 2911 2912 2919 2937 2945 2969 2983 2999 3017", "structure_Å": "O1 0.00 0.00 1.22; C2 -0.32 1.14 2.73; H3 -1.33 0.74 2.75; C4 -0.26 2.52 2.37; H5 -1.29 2.90 2.25; C6 0.57 3.61 3.06; H7 -0.06 4.08 3.83; H8 0.78 4.42 2.33; C9 1.90 3.25 3.74; H10 2.37 4.20 4.05; H11 1.70 2.70 4.67; C12 2.90 2.48 2.93; H13 3.72 3.05 2.48; C14 2.94 1.14 2.79; H15 3.82 0.72 2.26; C16 2.02 0.09 3.33; H17 2.51 -0.38 4.21; H18 1.96 -0.72 2.58; C19 0.58 0.45 3.74; H20 0.10 -0.51 4.00; H21 0.58 1.05 4.66; Cu(s) -0.03 -1.71 0.15; Cu(s) -1.40 0.53 -0.03; Cu(s) 1.35 0.56 -0.03; Cu(s) -0.02 2.74 0.21"}}, "run_times": ["a search for a fragment's poses with the learned potential PET-MAD (85 atoms): 880 s on 16 vCPUs (AMD EPYC).", "a search for a step's saddles with the learned potential PET-MAD (85 atoms): 586 s on 16 vCPUs (AMD EPYC).", "rev-vdW-DF2 search for a saddle and its ends in our DFT code, with the learned potential PET-MAD choosing the steps, 2 runs (85 atoms): 506 to 884 s each on 16 vCPUs (AMD EPYC, Intel Xeon).", "rev-vdW-DF2 relaxation of a slab in our DFT code (64 atoms): 33 s on 16 vCPUs (AMD EPYC).", "rev-vdW-DF2 single point on a slab in our DFT code, with a search for lower electronic states, 3 runs (64 to 85 atoms): 22 to 392 s each on 16 vCPUs (AMD EPYC, Intel Xeon).", "r²SCAN+rVV10 single point on a slab in our DFT code, with a search for lower electronic states, 2 runs (64 to 85 atoms): 210 to 327 s each on 16 vCPUs (AMD EPYC, Intel Xeon).", "optB88-vdW single point on a slab in our DFT code, with a search for lower electronic states, 2 runs (64 to 85 atoms): 73 to 150 s each on 16 vCPUs (Intel Xeon).", "RPBE single point on a slab in our DFT code, with a search for lower electronic states, 2 runs (64 to 85 atoms): 50 to 124 s each on 16 vCPUs (AMD EPYC, Intel Xeon).", "searches for saddles and their ends with a learned potential, and not DFT (85 atoms): 20 s on one shared H100.", "rev-vdW-DF2 force constants of an adsorbate by finite differences in our DFT code, 4 runs (85 atoms): 390 to 1,010 s each on 16 vCPUs (AMD EPYC, Intel Xeon)."]}